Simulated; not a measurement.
{"formula": "MgCdTe2", "space_group": "Pmc2_1", "property": "point defect", "of": {"defect": "interstitial H"}, "method": {"name": "HSE06 supercell at one k-point, with the atoms held where r²SCAN+rVV10 left them after a search in PBEsol, and corrected for its size", "program": "VASP 6.6.1, with our DFT code for the band gap and the permittivities, and pydefect 0.10.1 for the correction", "known_error": "Hydrogen's levels were 0.09 eV from measured ones on average in eight semiconductors."}, "notes": ["Charges from +1 to −1 were calculated, in a supercell of 48 atoms whose images lie 10.9 Å apart. There, at one mean-value k-point, away from Γ, VASP relaxed twelve defect structures with PBEsol, and then, with r²SCAN+rVV10, the best at each charge that the defect held. A relaxation stops, often at its first step in the second functional, once it is predicted to gain under 4 meV more in the first or 8 meV in the second, and that gain is counted. One that runs out of steps may have up to 50 meV left. The size correction (after Kumagai and Oba) uses a static permittivity of 8.3 to 8.8 by axis.", "Only its likeliest places were calculated, so a lower one may have been missed. Only the nearest neighbours are listed, so longer bonds may be left out.", "The remaining notes are on the crystal's structure and ground state.", "The gap in r²SCAN+rVV10 is typically 20 to 30% too narrow, by our tests.", "With spin–orbit coupling a gap in r²SCAN+rVV10 is usually too narrow, so it needn't be nearer the real one than the gap without."], "caution": "Some of these results are doubtful; see the notes after them.", "values": {"host_band_gap_eV": 2.42, "stable_charges": [1, -1], "transition_levels": [{"charges": "+1/-1", "above_valence_band_eV": 1.34, "below_conduction_band_eV": 1.08}]}, "structure": {"cell": {"a": 4.588, "b": 7.908, "c": 7.498}, "sites": [["Mg", "2a", 0, 0.1665, 0], ["Cd", "2b", 0.5, 0.3332, 0.4986], ["Te", "2a", 0, 0.1639, 0.6283], ["Te", "2b", 0.5, 0.3293, 0.1211]], "relaxed_in": "r²SCAN+rVV10", "starting_structure": "a calculated one from the Alexandria database"}, "ground_state": {"method": "r²SCAN+rVV10", "program": "our DFT code", "energy_above_hull_meV_per_atom": 4, "magnetic_order": "none"}, "notes_on_the_results": {"notes": ["VASP then ran HSE06 on four of the defect's structures and on the perfect cell, with the atoms held. Those are the states that were stable in r²SCAN or might become so, and the hybrid hasn't tested any other charge. The valence-band top is the perfect cell's highest level, moved by r²SCAN's step from its k-point to the true top, and the gap of 2.4 eV is HSE06's by our DFT code. These values leave out spin–orbit coupling, which narrows the ground state's gap by 0.25 eV.", "As the Fermi level rises through the gap, the defect's charge goes from +1 to −1. (+1/−1) lies 1.34 eV above the valence-band top and 1.08 eV below the conduction-band bottom. It takes more than one electron at once (negative U), and there the charge 0 lies 0.58 eV higher.", "Counting from the valence-band top, the study from r²SCAN+rVV10's energies, in the same gap, has (+1/−1) at 1.21 eV.", "At a charge of +1, it has 1 Te at 1.69 Å, and one Cd atom has moved 0.7 Å away from it. At a charge of −1, it has 2 Mg at 1.91 Å, and 2 Mg atoms have moved 0.7 to 0.8 Å towards it.", "HSE06 often makes so wide a gap too narrow, by a few tenths of an eV or, in the widest, by over 2 eV, so levels may lie further from one edge or both than is given, and one just inside the true gap may be missed.", "Another form of this crystal is 1 meV per atom lower, so this one may be unstable to a distortion that this supercell can't hold."]}, "run_times": {"this_property": ["Our DFT code, r²SCAN single point, 2 runs (8 atoms): 8 s (45 k-points) and 16 s (144 k-points) on 4 vCPUs (AMD EPYC).", "Our DFT code, r²SCAN single point with band energies, 3 runs (8 atoms): from 9 s (45 k-points, bands at 4 k-points) to 16 s (45 k-points, bands at 48 k-points) on 4 vCPUs (AMD EPYC), summing to 37 s.", "Our DFT code, HSE06 single point with band energies (8 atoms, 45 k-points, bands at 2 k-points): 67 s on 16 vCPUs (AMD EPYC).", "Our DFT code, r²SCAN DFPT Γ-point phonons, permittivity and Born charges with their ground state (8 atoms, 54 k-points, 128-point k-mesh for the density and further k-points of its own for the field's response): 78 s on 16 vCPUs (AMD EPYC).", "pydefect, finite-size charge corrections, 21 runs: 2 to 3 s each on 4 vCPUs, summing to 46 s.", "Its runs, timed or not, include those on the perfect crystal, and the semilocal search for the defect's structures."]}}